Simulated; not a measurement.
{"formula": "Si2CN4", "space_group": "Aea2", "property": "a dopant's or impurity's charge states, levels and formation energy", "of": {"defect": "Cr on Si's site"}, "series": ["Guests on Si's site in Si2CN4 (Aea2)", "Cr on Si's site in different crystals"], "results": {"r²SCAN": {"method": {"name": "r²SCAN supercell at one k-point, searched from several starting structures in PBEsol, corrected for its size, and set against HSE06's band edges, with the energies of the states that are stable or nearly so from a larger supercell of 168 atoms", "program": "VASP 6.6.1 for the supercells and the alignment of the band edges, and our DFT code for the host's permittivities, gap in HSE06 and competing phases, with our own scripts for the search, the relaxations and the size correction", "known_error": "As it's run here, against 45 measured levels of 3d metals on a site (19 in Si or Ge), this method was 0.21 eV off on average, or 17% of the gap (101% at worst), and mostly too high, where guessing mid-gap is 24% off. Any that it didn't find in the gap (8) count as at its edge. That missed our pass mark, since it often mistook the change from one guest to another. As it's run here, 30 levels of 3d metals were 0.19 eV from measured ones on average, or 22% of their mean depth, and mostly too high. Any that it didn't find in the gap (1) count as at its edge. The tests of the method as it's run here weren't blind: the calculation, and our rules for which values count, were refined after results on those cases had been seen, though nothing was fitted to them. With earlier builds and no larger supercell, a blind test passed our mark on 28 levels of Ti to Cu, nearly all in tetrahedral semiconductors, whose depths were 0.18 eV from measured ones on average (21% of the mean depth), though both in gaps of over 3.5 eV were 0.8 eV too high. Formation energies were checked only for 8 interstitial 3d metals in Si, and were 0.43 eV (16%) from measured ones on average, and mostly too low.", "formation_energies": "They are VASP's, all lowered by 0.03 eV, which is our DFT code's difference from it on single points at a charge of 0, each with its own elements. That is because VASP's PAW files here are lighter."}, "values": {"host_band_gap_in_HSE06_eV": 5.77, "stable_charges": [2, 1, 0, -1, -2], "transition_levels": [{"charges": "+2/+1", "above_valence_band_eV": 0.14, "below_conduction_band_eV": 5.63}, {"charges": "+1/0", "above_valence_band_eV": 1.13, "below_conduction_band_eV": 4.64}, {"charges": "0/-1", "above_valence_band_eV": 2.97, "below_conduction_band_eV": 2.8}, {"charges": "-1/-2", "above_valence_band_eV": 4.58, "below_conduction_band_eV": 1.19}], "formation_energy_with_fermi_level_at_valence_band_top_eV": {"+2": 0.3, "+1": 0.44, "0": 1.57, "-1": 4.54, "-2": 9.12, "-3": 15.23}, "formation_energy_with_fermi_level_in_mid_gap_eV": 1.57, "growth_for_these_energies": {"chemical_potentials_from_elements_at_0_K_eV": {"Cr": -1.75, "Si": -2.98}, "in_equilibrium_with": ["the phases into which the crystal would decompose, in its place", "solid CrN from the Materials Project", "solid Si₃N₄ from the Materials Project"]}, "unpaired_electrons": {"+2": 0, "+1": 1, "0": 2, "-1": 3, "-2": 4}}, "bader_charges": {"method": "Bader's partition of r²SCAN's density in our DFT code, on VASP's structures and spins, in units of e. They are usually much smaller than formal charges.", "by_the_cell's_charge": {"+2": {"guest": 1.95, "atom_that_it_replaces": 3.25, "nearest_neighbours": [{"element": "N", "count": 4, "mean_charge": -1.65, "in_the_perfect_crystal": -2.26}]}, "+1": {"guest": 1.91, "atom_that_it_replaces": 3.25, "nearest_neighbours": [{"element": "N", "count": 4, "mean_charge": -1.78, "in_the_perfect_crystal": -2.26}]}, "0": {"guest": 1.84, "atom_that_it_replaces": 3.25, "nearest_neighbours": [{"element": "N", "count": 4, "mean_charge": -1.91, "in_the_perfect_crystal": -2.26}]}, "−1": {"guest": 1.69, "atom_that_it_replaces": 3.25, "nearest_neighbours": [{"element": "N", "count": 4, "mean_charge": -2.01, "in_the_perfect_crystal": -2.26}]}, "−2": {"guest": 1.39, "atom_that_it_replaces": 3.25, "nearest_neighbours": [{"element": "N", "count": 4, "mean_charge": -2.1, "in_the_perfect_crystal": -2.26}]}}}, "second_code": {"method": "Our DFT code repeated the stable states in r²SCAN as single points on VASP's structures and spins, with its own PAW files and its own energies of the elements. It then searched each for a lower electronic state, with the spin free and the atoms held. The structures, the band edges, any change in a larger supercell and any hydrogen-like estimate are taken from the first calculation, so those aren't checked.", "levels_above_valence_band": {"(+2/+1)": {"VASP_eV": 0.14, "dft_eV": 0.13, "difference_as_percent_of_the_gap": -0.1}, "(+1/0)": {"VASP_eV": 1.13, "dft_eV": 1.12, "difference_as_percent_of_the_gap": -0.1}, "(0/−1)": {"VASP_eV": 2.97, "dft_eV": 2.96, "difference_as_percent_of_the_gap": -0.1}, "(−1/−2)": {"VASP_eV": 4.58, "dft_eV": 4.58, "difference_as_percent_of_the_gap": -0.1}}, "formation_energy_from_the_elements_in_mid_gap": {"VASP_eV": 2.83, "dft_eV": 2.8, "difference_as_percent": -1.1}, "search_by_charge": {"+2": "It found no state more than 0.05 eV lower.", "+1": "It found no state more than 0.05 eV lower.", "0": "It found no state more than 0.05 eV lower.", "−1": "It found no state more than 0.05 eV lower.", "−2": "It found no state more than 0.05 eV lower."}}, "g0w0": {"method": "Our DFT code ran G₀W₀ from r²SCAN, without spin–orbit coupling, on the host's own cell, with a k-mesh of 3×3×3, and on the defect's closed shells, with the supercell's 84 sites and one k-point. A closed shell's quasiparticle gives the level with the atoms held, and our own code corrects that for the cell's size, taking its charge as a point. VASP's energy of the relaxation that follows is added where an electron leaves, and subtracted where one arrives. A level that takes several electrons at once is the mean of its steps. These levels weren't converged in the cell's size or checked against measurements, and a d or f level can depend strongly on the functional from which G₀W₀ starts.", "host's_gap_eV": 7.07, "levels": {"(+2/+1)": {"r²SCAN's_level_as_percent_of_HSE06's_gap": 2, "doubt": "Our DFT code warned of this quasiparticle, or it mixes several of r²SCAN's orbitals.", "G₀W₀'s_level_above_its_valence_band_eV": 0.49, "as_percent_of_its_gap": 7, "steps": [{"from_charge": 2, "to_charge": 1, "G₀W₀'s_level_with_the_atoms_held_eV": 1.02, "r²SCAN's_relaxation_energy_eV": 0.49, "change_in_a_larger_supercell_eV": -0.04}]}}}}, "HSE06": {"method": {"name": "HSE06 supercell at one k-point, with the atoms relaxed from where r²SCAN left them after a search in PBEsol, and also from where the other hybrid did, and corrected for its size, with r²SCAN's changes of energy in a larger supercell of 168 atoms", "program": "Our DFT code, after the semilocal runs in VASP 6.6.1, with our own scripts for the search, the relaxations and the size correction", "known_error": "As it's run here, against 45 measured levels of 3d metals on a site (19 in Si or Ge), this method was 0.18 eV off on average, or 16% of the gap (101% at worst), where guessing mid-gap is 24% off. Any that it didn't find in the gap (7) count as at its edge. That missed our pass mark, since it often mistook the change from one guest to another. As it's run here, 30 levels of 3d metals were 0.18 eV from measured ones on average, or 21% of their mean depth. Any that it didn't find in the gap (5) count as at its edge. The tests of the method as it's run here weren't blind: the calculation, and our rules for which values count, were refined after results on those cases had been seen, though nothing was fitted to them."}, "values": {"host_band_gap_eV": 5.78, "stable_charges": [1, 0, -1, -2], "transition_levels": [{"charges": "+1/0", "above_valence_band_eV": 0.63, "below_conduction_band_eV": 5.15}, {"charges": "0/-1", "above_valence_band_eV": 2.6, "below_conduction_band_eV": 3.18}, {"charges": "-1/-2", "above_valence_band_eV": 4.25, "below_conduction_band_eV": 1.53}]}}, "DD-RSH-CAM": {"method": {"name": "DD-RSH-CAM supercell at one k-point, with the atoms relaxed from where r²SCAN left them after a search in PBEsol, and also from where the other hybrid did, and corrected for its size, with r²SCAN's changes of energy in a larger supercell of 168 atoms", "program": "Our DFT code, after the semilocal runs in VASP 6.6.1, with our own scripts for the search, the relaxations and the size correction", "known_error": "As it's run here, against 42 measured levels of 3d metals on a site (19 in Si or Ge), this method was 0.23 eV off on average, or 19% of the gap (89% at worst), where guessing mid-gap is 24% off. Any that it didn't find in the gap (7) count as at its edge. That missed our pass mark, since it often mistook the change from one guest to another. It gave no value for 3 more. As it's run here, 27 levels of 3d metals were 0.44 eV from measured ones on average, or 51% of their mean depth. We count that as a miss. Any that it didn't find in the gap (7) count as at its edge. It gave no value for 3 more, which may be the harder ones. The tests of the method as it's run here weren't blind: the calculation, and our rules for which values count, were refined after results on those cases had been seen, though nothing was fitted to them."}, "values": {"host_band_gap_eV": 7.46, "stable_charges": [2, 1, 0, -1, -2, -4], "transition_levels": [{"charges": "+2/+1", "above_valence_band_eV": 0.21, "below_conduction_band_eV": 7.25}, {"charges": "+1/0", "above_valence_band_eV": 0.86, "below_conduction_band_eV": 6.59}, {"charges": "0/-1", "above_valence_band_eV": 2.64, "below_conduction_band_eV": 4.81}, {"charges": "-1/-2", "above_valence_band_eV": 4.93, "below_conduction_band_eV": 2.53}, {"charges": "-2/-4", "above_valence_band_eV": 7.42, "below_conduction_band_eV": 0.04}], "capture_of_a_carrier": {"charge_before": 0, "captures": "electron", "zero_phonon_line_eV": 4.81, "relaxation_energy_eV": 1.35, "mean_phonon_energy_meV": 108, "huang_rhys_factor": 12.4, "classical_barrier_to_nonradiative_capture_eV": 2.23, "emission_peak_if_radiative_eV": 3.47, "emission_width_at_300_K_eV": 0.91}}}}, "formation_energy_from_the_elements_in_mid_gap": {"about": "The guest comes from its element at 0 K, and any atom that it replaces returns to its own, so no compound limits their chemical potentials. The Fermi level is in the middle of HSE06's gap, and each method has its own lowest charge there. The elements have r²SCAN's structures and magnetic orders in each method, but for weak moments and moves worth under 0.05 eV, and any change that r²SCAN found in a larger supercell is added in each. Unless it's noted otherwise, the r²SCAN and rev-vdW-DF2 values are VASP's, shifted by our DFT code's difference from it on single points in r²SCAN. The HSE06 value comes from the same code and supercells as its levels, with no dispersion forces. The rev-vdW-DF2 value comes from single points in VASP on r²SCAN's structures and spins, at each charge within 0.5 eV of the lowest in r²SCAN. HSE06's and rev-vdW-DF2's formation energies haven't been checked against measurements. The charge in mid-gap is 0 in r²SCAN, −1 in HSE06, 0 in rev-vdW-DF2. HSE06's value rests on elemental Cr, and a hybrid is poorly suited to a magnetic metal.", "r²SCAN": {"program": "VASP, shifted towards our DFT code", "charge": 0, "energy_eV": 2.8}, "HSE06": {"program": "our DFT code", "charge": -1, "energy_eV": 2.72, "by_charge_with_fermi_level_at_valence_band_top_eV": {"+1": 2.38, "0": 3.01, "−1": 5.61, "−2": 9.86}}, "rev-vdW-DF2": {"program": "VASP, shifted towards our DFT code", "charge": 0, "energy_eV": 2.87}, "agreement": {"on_the_sign": "they agree", "spread_eV": 0.15, "spread_as_percent_of_the_mean_size": 5}}, "explaining_quantities": {"about": "These are for the first supercell, and the charges that came out stable, except those whose energy is only an estimate. Each functional relaxes from the last one's structure, and stops once it's predicted to gain under 8 meV more (16 in r²SCAN, after its first step), so distances may be a few hundredths of an Å off its own minimum, or still the last one's. One k-point can split bonds that should be equal, by as much as 6% for a soft centre in a narrow gap, and so a splitting of that size doesn't show a real distortion. A guest's move off its site may be false too. Orbitals are Kohn–Sham ones at the supercell's one k-point, which misses the band edges, and count from that functional's own valence-band top with no correction for the cell's charge, so they aren't transition levels. The nearest atoms needn't all be bonded.", "host_band_edges_on_r²SCAN's_structure_with_the_mean_potentials_aligned": {"r²SCAN": {"valence_band_top_eV": 0.0, "conduction_band_bottom_eV": 4.94}, "HSE06": {"valence_band_top_eV": -0.61, "conduction_band_bottom_eV": 5.17}}, "host_static_permittivity_in_r²SCAN_principal_values": [5.0, 5.1, 8.9], "r²SCAN": {"moments_and_shares": "within VASP's atomic spheres", "nearest_atoms_of_the_replaced_atom_Å": {"N": [1.69, 1.72, 1.73, 1.73]}, "by_charge": {"+2": {"nearest_atoms_Å": {"N": [1.72, 1.74, 1.75, 1.75]}, "guest_off_its_site_Å": 0.05, "largest_move_of_a_host_atom_Å": 0.13, "the_cell's_moment_μB": 0, "highest_filled_orbital": {"eV": -0.09, "percent_on_the_guest": 0}, "lowest_empty_orbital": {"eV": 0.58, "percent_on_the_guest": 67}}, "+1": {"nearest_atoms_Å": {"N": [1.76, 1.77, 1.79, 1.8]}, "guest_off_its_site_Å": 0.02, "largest_move_of_a_host_atom_Å": 0.1, "the_cell's_moment_μB": 1, "moment_on_the_guest_μB": 1.06, "highest_filled_orbital": {"eV": 0.17, "percent_on_the_guest": 49}, "lowest_empty_orbital": {"eV": 0.94, "percent_on_the_guest": 63}}, "0": {"nearest_atoms_Å": {"N": [1.79, 1.84, 1.84, 1.85]}, "guest_off_its_site_Å": 0.1, "largest_move_of_a_host_atom_Å": 0.26, "the_cell's_moment_μB": 2, "moment_on_the_guest_μB": 1.76, "highest_filled_orbital": {"eV": 0.73, "percent_on_the_guest": 58}, "lowest_empty_orbital": {"eV": 2.55, "percent_on_the_guest": 71}}, "-1": {"nearest_atoms_Å": {"N": [1.93, 1.93, 1.93, 1.94]}, "guest_off_its_site_Å": 0.25, "largest_move_of_a_host_atom_Å": 0.81, "the_cell's_moment_μB": 3, "moment_on_the_guest_μB": 2.55, "highest_filled_orbital": {"eV": 1.8, "percent_on_the_guest": 70}, "lowest_empty_orbital": {"eV": 3.26, "percent_on_the_guest": 78}}, "-2": {"nearest_atoms_Å": {"N": [1.99, 2.01, 2.02, 2.05]}, "guest_off_its_site_Å": 0.31, "largest_move_of_a_host_atom_Å": 1.05, "the_cell's_moment_μB": 4, "moment_on_the_guest_μB": 3.19, "highest_filled_orbital": {"eV": 3.24, "percent_on_the_guest": 82}, "lowest_empty_orbital": {"eV": 4.35, "percent_on_the_guest": 78}}}}, "HSE06": {"moments_and_shares": "Hirshfeld's and Voronoi's, in our DFT code", "nearest_atoms_of_the_replaced_atom_Å": {"N": [1.69, 1.72, 1.73, 1.73]}, "by_charge": {"+1": {"nearest_atoms_Å": {"N": [1.74, 1.75, 1.77, 1.77]}, "guest_off_its_site_Å": 0.02, "largest_move_of_a_host_atom_Å": 0.1, "the_cell's_moment_μB": 1, "moment_on_the_guest_μB": 1.06, "highest_filled_orbital": {"eV": -0.08, "percent_on_the_guest": 4}, "lowest_empty_orbital": {"eV": 1.83, "percent_on_the_guest": 51}}, "0": {"nearest_atoms_Å": {"N": [1.78, 1.82, 1.82, 1.83]}, "guest_off_its_site_Å": 0.1, "largest_move_of_a_host_atom_Å": 0.26, "the_cell's_moment_μB": 2, "moment_on_the_guest_μB": 1.81, "highest_filled_orbital": {"eV": 0.33, "percent_on_the_guest": 24}, "lowest_empty_orbital": {"eV": 3.63, "percent_on_the_guest": 55}}, "-1": {"nearest_atoms_Å": {"N": [1.92, 1.92, 1.92, 1.92]}, "guest_off_its_site_Å": 0.25, "largest_move_of_a_host_atom_Å": 0.79, "the_cell's_moment_μB": 3, "moment_on_the_guest_μB": 2.7, "highest_filled_orbital": {"eV": 1.33, "percent_on_the_guest": 45}, "lowest_empty_orbital": {"eV": 4.43, "percent_on_the_guest": 60}}, "-2": {"nearest_atoms_Å": {"N": [2.0, 2.01, 2.03, 2.06]}, "guest_off_its_site_Å": 0.32, "largest_move_of_a_host_atom_Å": 1.06, "the_cell's_moment_μB": 4, "moment_on_the_guest_μB": 3.52, "highest_filled_orbital": {"eV": 2.72, "percent_on_the_guest": 66}, "lowest_empty_orbital": {"eV": 5.63, "percent_on_the_guest": 52}}}}, "DD-RSH-CAM": {"moments_and_shares": "Hirshfeld's and Voronoi's, in our DFT code", "nearest_atoms_of_the_replaced_atom_Å": {"N": [1.69, 1.72, 1.73, 1.73]}, "by_charge": {"+2": {"nearest_atoms_Å": {"N": [1.75, 1.83, 1.85, 1.87]}, "guest_off_its_site_Å": 0.13, "largest_move_of_a_host_atom_Å": 0.2, "the_cell's_moment_μB": 0, "moment_on_the_guest_μB": 2.32, "highest_filled_orbital": {"eV": -0.12, "percent_on_the_guest": 0}, "lowest_empty_orbital": {"eV": 2.64, "percent_on_the_guest": 5}}, "+1": {"nearest_atoms_Å": {"N": [1.77, 1.78, 1.8, 1.88]}, "guest_off_its_site_Å": 0.11, "largest_move_of_a_host_atom_Å": 0.16, "the_cell's_moment_μB": 1, "moment_on_the_guest_μB": 1.93, "highest_filled_orbital": {"eV": -0.09, "percent_on_the_guest": 1}, "lowest_empty_orbital": {"eV": 2.92, "percent_on_the_guest": 9}}, "0": {"nearest_atoms_Å": {"N": [1.78, 1.83, 1.83, 1.84]}, "guest_off_its_site_Å": 0.09, "largest_move_of_a_host_atom_Å": 0.24, "the_cell's_moment_μB": 2, "moment_on_the_guest_μB": 1.92, "highest_filled_orbital": {"eV": 0.0, "percent_on_the_guest": 3}, "lowest_empty_orbital": {"eV": 5.23, "percent_on_the_guest": 54}}, "-1": {"nearest_atoms_Å": {"N": [1.93, 1.93, 1.93, 1.93]}, "guest_off_its_site_Å": 0.24, "largest_move_of_a_host_atom_Å": 0.74, "the_cell's_moment_μB": 3, "moment_on_the_guest_μB": 2.77, "highest_filled_orbital": {"eV": 0.5, "percent_on_the_guest": 18}, "lowest_empty_orbital": {"eV": 6.45, "percent_on_the_guest": 60}}, "-2": {"nearest_atoms_Å": {"N": [2.02, 2.04, 2.06, 2.08]}, "guest_off_its_site_Å": 0.34, "largest_move_of_a_host_atom_Å": 1.07, "the_cell's_moment_μB": 4, "moment_on_the_guest_μB": 3.63, "highest_filled_orbital": {"eV": 1.96, "percent_on_the_guest": 54}, "lowest_empty_orbital": {"eV": 7.6, "percent_on_the_guest": 20}}, "-4": {"nearest_atoms_Å": {"N": [2.04, 2.08, 2.09, 2.26], "Si": [2.54]}, "guest_off_its_site_Å": 0.6, "largest_move_of_a_host_atom_Å": 1.24, "the_cell's_moment_μB": 4, "moment_on_the_guest_μB": 3.67, "highest_filled_orbital": {"eV": 2.57, "percent_on_the_guest": 25}, "lowest_empty_orbital": {"eV": 7.54, "percent_on_the_guest": 0}}}}}, "structure": {"host": {"relaxed_in": "r²SCAN", "relaxed_by": "our DFT code", "cell": {"a": 5.467, "b": 13.926, "c": 4.85}, "sites": [["Si", "8b", 0.097, 0.2023, 0], ["C", "4a", 0, 0, 0.0491], ["N", "8b", 0.0282, 0.0856, 0.0553], ["N", "8b", 0.1257, 0.228, 0.6543]], "starting_structure": "a calculated one from the Materials Project"}, "defect_in_r²SCAN": {"supercell_vectors_Å": [[10.935, 0.0, 0.0], [5.467, -6.963, -7.274], [5.467, 6.963, -7.274]], "the_16_nearest_atoms_from_the_guest_by_charge_Å": {"+2": [["N", 0.19, 0.37, -1.67], ["N", -0.32, -1.69, 0.24], ["N", 1.52, 0.37, 0.78], ["N", -1.23, 0.96, 0.8], ["C", -0.52, -2.9, 0.23], ["Si", -1.1, 1.36, -2.44], ["Si", 1.75, -0.06, -2.44], ["Si", 1.68, -0.04, 2.5], ["Si", -1.05, 1.32, 2.52], ["Si", -2.79, 1.32, 0.0], ["Si", 2.79, 1.34, -0.01], ["N", -2.57, 0.94, -1.66], ["N", 0.15, 0.3, 3.21], ["N", 1.99, -1.67, -2.09], ["N", 2.91, 0.93, -1.66], ["N", -0.65, 2.92, -2.08]], "+1": [["N", -0.37, -1.7, 0.21], ["N", 0.2, 0.38, -1.72], ["N", 1.57, 0.43, 0.75], ["N", -1.24, 1.05, 0.77], ["C", -0.55, -2.9, 0.24], ["Si", 1.7, 0.01, 2.44], ["Si", -1.06, 1.36, -2.45], ["Si", -1.04, 1.35, 2.47], ["Si", 1.76, -0.01, -2.45], ["Si", -2.76, 1.36, -0.02], ["Si", 2.8, 1.39, -0.03], ["N", 0.17, 0.34, 3.17], ["N", -2.55, 0.98, -1.68], ["N", 2.06, -1.62, -2.13], ["N", 2.93, 0.99, -1.69], ["N", -0.62, 2.94, -2.11]], "0": [["N", -0.53, -1.68, 0.3], ["N", 0.27, 0.4, -1.78], ["N", -1.19, 1.18, 0.76], ["N", 1.65, 0.4, 0.73], ["C", -0.53, -2.89, 0.28], ["Si", -0.97, 1.37, -2.45], ["Si", 1.76, 0.07, 2.41], ["Si", -1.0, 1.42, 2.45], ["Si", -2.7, 1.4, -0.03], ["Si", 1.79, 0.04, -2.47], ["Si", 2.84, 1.37, -0.04], ["N", -2.48, 0.98, -1.69], ["N", 0.23, 0.42, 3.15], ["N", 2.2, -1.58, -2.2], ["N", 3.0, 1.02, -1.71], ["N", -0.63, 2.98, -2.14]], "-1": [["N", -0.86, -1.56, 0.73], ["N", 0.34, 0.53, -1.83], ["N", 1.72, 0.51, 0.71], ["N", -1.13, 1.39, 0.75], ["C", -0.66, -2.73, 0.5], ["Si", 1.79, 0.24, 2.37], ["Si", -0.88, 1.5, -2.46], ["Si", -0.97, 1.59, 2.41], ["Si", -2.61, 1.56, -0.04], ["Si", 1.84, 0.2, -2.5], ["N", -2.4, 1.13, -1.7], ["N", 0.29, 0.63, 3.14], ["Si", 2.87, 1.5, -0.05], ["N", 2.28, -1.43, -2.26], ["N", 3.06, 1.17, -1.73], ["N", 2.1, -1.4, 2.73]], "-2": [["N", -1.18, -1.6, -0.01], ["N", 1.75, 0.71, 0.69], ["N", 0.38, 0.33, -1.96], ["N", -1.12, 1.53, 0.78], ["C", -0.82, -2.74, 0.11], ["Si", -0.78, 1.41, -2.48], ["Si", 1.82, 0.32, 2.31], ["Si", -2.56, 1.61, -0.07], ["Si", -0.94, 1.67, 2.41], ["N", -2.33, 1.14, -1.73], ["Si", 1.92, 0.15, -2.55], ["N", 0.33, 0.7, 3.12], ["Si", 2.95, 1.55, -0.1], ["N", 2.07, -1.36, 2.58], ["N", 2.51, -1.46, -2.4], ["N", -0.37, 3.05, -2.19]]}}}, "notes": {"on all the methods": ["Charges from +2 to −4 were calculated, in a supercell of 84 atoms whose images lie 10.9 Å apart. There, at one mean-value k-point, away from Γ, VASP relaxed 103 defect structures with PBEsol, and then, with r²SCAN, the best at each charge that the defect held. A relaxation stops, often at its first step in the second functional, once it is predicted to gain under 4 meV more in the first or 8 meV in the second (16 after its first step), and that gain is counted. One that runs out of steps may have up to 50 meV left. The size correction (after Kumagai and Oba) uses a static permittivity of 5.0 to 8.9 by axis. Of the structures in PBEsol, 48 began from random distortions, at charges of +2, +1, 0, −1, −2 and −3. Where PBEsol left other forms near the best there, the lowest few were relaxed in r²SCAN too. Last, two in PBEsol began from the best structure of a nearby charge. That stage found no clearly lower state that is counted.", "Only the nearest neighbours are listed, so longer bonds may be left out.", "Every value leaves out spin–orbit coupling, which in r²SCAN hardly changes the host's gap.", "The host was relaxed with its symmetry kept. On a coarser k-mesh that both codes took, VASP's gap with the supercell's PAW files differs from our DFT code's in HSE06 by +0.001 eV (+0.0%), and in DD-RSH-CAM by +0.026 eV (+0.4%).", "DD-RSH-CAM's share of exact exchange comes from the electronic permittivity in r²SCAN, and wasn't made self-consistent. Fitted to the screening in the random-phase approximation on r²SCAN's bands, its inverse range is 1.31 Å⁻¹.", "The search can still miss a lower structure. In 91 settled defects of a random sample, twelve further random starting structures at each charge that they held lowered the least energy at some Fermi level by over 0.1 eV in 11, in r²SCAN's first supercell. The median of those falls was 0.4 eV (17% of the gap), and the largest 1.9 eV. Counting unstable charges too, 27 of 424 states fell by over 0.1 eV. This record's values include no such further random structures.", "To scale any error here, 0.1 eV is 1.7% of this crystal's gap in HSE06. The tests and other runs of ours that the methods' notes cite mostly used earlier builds of the programs."], "on r²SCAN": ["Aligned by the mean electrostatic potential, HSE06's valence-band top lies 0.61 eV below r²SCAN's, and its conduction-band bottom 0.23 eV above r²SCAN's, whose gap is 4.94 eV with the supercell's settings. Unless it is said below, a deep level stays put while those edges move, so its depth changes by that edge's shift.", "With r²SCAN, VASP also relaxed the states that are stable or nearly so in a larger supercell, of 168 atoms whose images lie 13.9 Å apart, and corrected them likewise. That changed their energies by +0.09 eV at +2, +0.05 eV at +1, +0.02 eV at 0, +0.04 eV at −1 and +0.09 eV at −2. The results include those changes, while the structures and the relaxation that follows a capture are the first cell's. Any other charge takes the change of the nearest one that was repeated. Counting from the valence-band top, the first cell alone gave (+2/+1) at 0.18 eV; (+1/0) at 1.16 eV; (0/−1) at 2.95 eV; (−1/−2) at 4.52 eV.", "At a charge of +2, it has 4 N at 1.72 to 1.75 Å, where Si had 4 N at 1.69 to 1.73 Å. At a charge of +1, with one unpaired electron and 82% of the atoms' spin on one Cr, it has 4 N at 1.76 to 1.80 Å, where Si had 4 N at 1.69 to 1.73 Å. At a charge of 0, with two unpaired electrons and 93% of the atoms' spin on one Cr, it has 4 N at 1.79 to 1.85 Å, where Si had 4 N at 1.69 to 1.73 Å. At a charge of −1, with three unpaired electrons and 95% of the atoms' spin on one Cr, it has 4 N at 1.93 Å, where Si had 4 N at 1.69 to 1.73 Å, and lies 0.3 Å off the site, and one N atom has moved 0.8 Å off its site.", "By these energies the crystal can't form from N₂ at 1000 K and 1 bar (−1.03 eV for N), so, of the growths that its competing phases allow, the one that needs the least of that gas is taken, whether or not it is the best. These energies put the crystal 82 meV per atom above its competing phases of other formulas, so it is taken as level with them, which narrows the chemical potentials' range or fixes them.", "Of that relaxation, 0.23 eV is the correction for the cell's size, mostly for the ions' polarisation beyond it. The motion and its forces are only those within the cell. By the forces that set off that motion, the phonons' mean energy is 94 meV. That makes the band 0.71 eV wide at half its height in the cold, and 0.73 eV at 300 K. The two states' parabolas cross 1.0 eV up, which is the classical barrier to capture without light. Any error in HSE06's gap passes into these energies. Stiff modes rule the phonons' mean energy, and far softer ones the atoms' motion, so that Huang–Rhys factor can't be trusted. This isn't the light of a transition within Cr's own d or f shells, which wasn't calculated. The hole is taken from its band's edge, though by this method it first traps itself in this crystal, by 0.30 eV, which would lower the zero-phonon line by as much. In our tests of an earlier version of this method in GaN, emission peaks were 0.15 to 0.9 eV too low, or 4 to 26% of its gap.", "Where Cr has a partly filled d or f shell, its levels are less sure, since r²SCAN misplaces such a shell. That near the valence-band top, and at so high a charge, (+2/+1) may not lie in the gap at all, given the error of the correction for the cell's size.", "With the Fermi level at the valence-band top, the formation energy is 21.74 eV at a charge of −4. By these runs that charge is never stable, and in a larger cell the defect may not keep it.", "With the Fermi level less than 1.24 eV below the conduction-band bottom its energy is below zero, so it would form until it had pushed the Fermi level back. No growth is in equilibrium with so unstable a crystal. ", "The size correction reaches 2.4 eV in the first supercell, so the energy at a charge of −3 is less sure. The level (+2/+1) lies inside r²SCAN's own valence band, and would leave the gap if it moved with that edge to HSE06's. By this method, the last hole at a charge of +2 is bound hardly more deeply, if at all, than one that traps itself in the perfect crystal, which gains 0.30 eV with its self-interaction avoided. So it may belong or pass to the host, and that charge may not be stable. By this method, the last electron at a charge of −2 is bound hardly more deeply, if at all, than one that traps itself in the perfect crystal, which gains 1.38 eV with its self-interaction avoided. So it may belong or pass to the host, and that charge may not be stable. HSE06 often makes so wide a gap too narrow, by a few tenths of an eV or, in the widest, by over 2 eV, so levels may lie further from one edge or both than is given, and one just inside the true gap may be missed. The edges' error also passes into the formation energies of charged states, and of those with a shallow or localised carrier.", "The chemical potentials rest on energies at 0 K in r²SCAN, by our DFT code, of the elements, the host and any competing phases, each relaxed within its symmetry and searched for lower magnetic states in small cells. Those phases were picked from lists of known and predicted crystals by earlier calculations and learned potentials' estimates, so one may have been missed. Unmeasured cells that seem to be only the host with a little of the guest weren't counted.", "The formation energy depends only on the difference between the two chemical potentials, and other pairs may give the same."], "on HSE06": ["Our DFT code then relaxed the perfect cell and eight of the defect's structures in HSE06, on the same lattice. The perfect cell's atoms moved by up to 0.01 Å, which gained 0.07 eV, and the defect's structures were given the same moves beforehand. The valence-band top and the gap of 5.78 eV are HSE06's by our DFT code for the crystal's own cell, whose atoms were relaxed likewise, but on a k-mesh and with its symmetry kept. That widened the gap by 0.01 eV.", "At each structure's end our DFT code searched for a lower electronic state, with the net spin free. The atoms were held in that search, so it can miss a state that is lower only once they have moved. For the states that count it found none more than 0.03 eV lower.", "At a charge of +2 the defect was also relaxed from the structure and spin that it has in DD-RSH-CAM, which gave no clearly lower state that it holds tightly.", "With r²SCAN, VASP also relaxed the states that are stable or nearly so in a larger supercell, of 168 atoms whose images lie 13.9 Å apart, and corrected them likewise. That changed their energies by +0.09 eV at +2, +0.05 eV at +1, +0.02 eV at 0, +0.04 eV at −1 and +0.09 eV at −2. HSE06 wasn't run in that cell, and its energies at those charges are given the same changes. Any other charge takes the change of the nearest one that was repeated.", "At a charge of +1, with one unpaired electron and 86% of the atoms' spin on one Cr, it has 4 N at 1.74 to 1.77 Å, where Si had 4 N at 1.69 to 1.73 Å. At a charge of 0, with two unpaired electrons and 91% of the atoms' spin on one Cr, it has 4 N at 1.78 to 1.83 Å, where Si had 4 N at 1.69 to 1.73 Å. At a charge of −1, with three unpaired electrons and 90% of the atoms' spin on one Cr, it has 4 N at 1.92 Å, where Si had 4 N at 1.69 to 1.73 Å, and one N atom has moved 0.8 Å off its site. At a charge of −2, with four unpaired electrons and 88% of the atoms' spin on one Cr, it has 4 N at 2.00 to 2.06 Å, where Si had 4 N at 1.69 to 1.73 Å, and lies 0.3 Å off the site, and one N atom has moved 1.1 Å off its site.", "The defect's own relaxation in HSE06 gained 0.08 eV at +2, 0.06 eV at +1, 0.02 eV at 0, 0.02 eV at −1, 0.03 eV at −2, 0.05 eV at −3 and 0.04 eV at −4.", "Of that relaxation, 0.27 eV is the correction for the cell's size, mostly for the ions' polarisation beyond it. The motion and its forces are only those within the cell. That makes the band 0.83 eV wide at half its height in the cold, and 0.85 eV at 300 K. The two states' parabolas cross 0.81 eV up, which is the classical barrier to capture without light. Any error in HSE06's gap passes into these energies. Stiff modes rule the phonons' mean energy, and far softer ones the atoms' motion, so that Huang–Rhys factor can't be trusted. This isn't the light of a transition within Cr's own d or f shells, which wasn't calculated. This hybrid's light, as it's calculated here, wasn't checked against measurement.", "Where Cr has a partly filled d or f shell, its levels are less sure, since its starting structures and spins come from semilocal functionals, and a hybrid too can misplace such a shell.", "In the study in r²SCAN, the last electron at a charge of −2 is bound hardly more deeply, if at all, than one that traps itself in the perfect crystal, which gains 1.38 eV with its self-interaction avoided. So it may belong or pass to the host, and that charge may not be stable. HSE06 often makes so wide a gap too narrow, by a few tenths of an eV or, in the widest, by over 2 eV, so levels may lie further from one edge or both than is given, and one just inside the true gap may be missed."], "on DD-RSH-CAM": ["Our DFT code then relaxed the perfect cell and eight of the defect's structures in DD-RSH-CAM, on the same lattice. The perfect cell's atoms moved by up to 0.05 Å, which gained 0.36 eV, and the defect's structures were given the same moves beforehand. The valence-band top and the gap of 7.46 eV are DD-RSH-CAM's by our DFT code for the crystal's own cell, whose atoms were relaxed likewise, but on a k-mesh and with its symmetry kept. That widened the gap by 0.04 eV. DD-RSH-CAM's share of exact exchange falls from 100% at short range to 30% at long range, which is the inverse of the crystal's electronic permittivity, and is half way between at 0.4 Å.", "At each structure's end our DFT code searched for a lower electronic state, with the net spin free. The atoms were held in that search, so it can miss a state that is lower only once they have moved. At a charge of +2 the state that counts is that search's, with opposed moments and no net spin, and lies 1.41 eV below the state with no net spin from which the search began, which is part of its gain on relaxing.", "At a charge of +2 the defect was also relaxed from the structure and spin that it has in HSE06, which gave no clearly lower state that it holds tightly.", "With r²SCAN, VASP also relaxed the states that are stable or nearly so in a larger supercell, of 168 atoms whose images lie 13.9 Å apart, and corrected them likewise. That changed their energies by +0.09 eV at +2, +0.05 eV at +1, +0.02 eV at 0, +0.04 eV at −1 and +0.09 eV at −2. DD-RSH-CAM wasn't run in that cell, and its energies at those charges are given the same changes. Any other charge takes the change of the nearest one that was repeated.", "As the Fermi level rises through the gap, the defect's charge goes from +2 to +1, then 0, then −1, then −2, then −4. (+2/+1) lies 0.21 eV above the valence-band top and 7.25 eV below the conduction-band bottom. (+1/0) lies 0.86 eV above the valence-band top and 6.59 eV below the conduction-band bottom. (0/−1) lies 2.64 eV above the valence-band top and 4.81 eV below the conduction-band bottom. (−1/−2) lies 4.93 eV above the valence-band top and 2.53 eV below the conduction-band bottom. (−2/−4) lies 7.42 eV above the valence-band top and 0.04 eV below the conduction-band bottom. It takes more than one electron at once (negative U), and there the charge −3 lies 0.28 eV higher.", "That puts (+2/+1) 5.63 eV, (+1/0) 4.64 eV, (0/−1) 2.80 eV and (−1/−2) 1.19 eV below HSE06's conduction-band bottom.", "At a charge of +2, it has 4 N at 1.75 to 1.87 Å, where Si had 4 N at 1.69 to 1.73 Å. At a charge of +1, with one unpaired electron and 65% of the atoms' spin on one Cr, it has 4 N at 1.77 to 1.88 Å, where Si had 4 N at 1.69 to 1.73 Å. At a charge of 0, with two unpaired electrons and 95% of the atoms' spin on one Cr, it has 4 N at 1.78 to 1.84 Å, where Si had 4 N at 1.69 to 1.73 Å. At a charge of −1, with three unpaired electrons and 92% of the atoms' spin on one Cr, it has 4 N at 1.93 Å, where Si had 4 N at 1.69 to 1.73 Å, and one N atom has moved 0.7 Å away from the defect's site. At a charge of −2, with four unpaired electrons and 91% of the atoms' spin on one Cr, it has 4 N at 2.02 to 2.08 Å, where Si had 4 N at 1.69 to 1.73 Å, and lies 0.3 Å off the site, and one N atom has moved 1.1 Å away from the defect's site.", "The defect's own relaxation in DD-RSH-CAM gained 1.61 eV at +2, 0.31 eV at +1, 0.04 eV at 0, 0.11 eV at −1, 0.19 eV at −2, 0.22 eV at −3 and 0.28 eV at −4.", "At a charge of 0 the defect can capture an electron from the conduction-band bottom, which frees 4.81 eV. The atoms then move, by 2.8 amu^½ Å in mass-weighted distance, and give 1.35 eV to phonons, so the emission peaks at 3.47 eV. Of that relaxation, 0.28 eV is the correction for the cell's size, mostly for the ions' polarisation beyond it. The motion and its forces are only those within the cell. By the forces that set off that motion, the phonons' mean energy is 108 meV, and so the Huang–Rhys factor is 12. That makes the band 0.90 eV wide at half its height in the cold, and 0.91 eV at 300 K. The two states' parabolas cross 2.2 eV up, which is the classical barrier to capture without light. Any error in DD-RSH-CAM's gap passes into these energies. Stiff modes rule the phonons' mean energy, so the Huang–Rhys factor is a lower bound. This isn't the light of a transition within Cr's own d or f shells, which wasn't calculated. This hybrid's light, as it's calculated here, wasn't checked against measurement.", "Where Cr has a partly filled d or f shell, its levels are less sure, since its starting structures and spins come from semilocal functionals, and a hybrid too can misplace such a shell. That near the valence-band top, and at so high a charge, (+2/+1) may not lie in the gap at all, given the error of the correction for the cell's size. That near the conduction-band bottom, and at so high a charge, (−2/−4) may not lie in the gap at all, given the error of the correction for the cell's size.", "In the study in r²SCAN, the last hole at a charge of +2 is bound hardly more deeply, if at all, than one that traps itself in the perfect crystal, which gains 0.30 eV with its self-interaction avoided. So it may belong or pass to the host, and that charge may not be stable. In the study in r²SCAN, the last electron at a charge of −2 and −4 is bound hardly more deeply, if at all, than one that traps itself in the perfect crystal, which gains 1.38 eV with its self-interaction avoided. So it may belong or pass to the host, and those charges may not be stable.", "The search can miss holes that are trapped on separate anions, and the hybrid was given a further start for them only where its notes say so, on one choice of atoms. So a state with several holes may lie lower than any here, by some tenths of an eV or more, which would move or add levels on the valence band's side."]}, "run_times": ["HSE06 single point, with a search for lower states, in our DFT code, 2 runs (84 atoms): 262 to 735 s each on 8 vCPUs (AMD EPYC).", "HSE06 relaxation, with a search for lower states, in our DFT code, 9 runs (84 atoms): 236 to 3,331 s each on 8 vCPUs (AMD EPYC, Intel Xeon).", "HSE06 band edges of the host in our DFT code (14 atoms): 15 s on 16 vCPUs (AMD EPYC).", "HSE06 relaxation of the host's own cell in our DFT code (14 atoms): 46 s on 8 vCPUs (Intel Xeon).", "HSE06 band edges of the host in our DFT code (14 atoms): 40 s on 8 vCPUs (AMD EPYC).", "DD-RSH-CAM single point, with a search for lower states, in our DFT code, 2 runs (84 atoms): 283 to 3,309 s each on 8 vCPUs (AMD EPYC, Intel Xeon).", "DD-RSH-CAM relaxation, with a search for lower states, in our DFT code, 9 runs (84 atoms): 471 to 9,666 s each on 8 vCPUs (AMD EPYC, Intel Xeon).", "DD-RSH-CAM band edges of the host in our DFT code (14 atoms): 22 s on 16 vCPUs (AMD EPYC).", "DD-RSH-CAM relaxation of the host's own cell in our DFT code (14 atoms): 86 s on 8 vCPUs (AMD EPYC).", "DD-RSH-CAM band edges of the host in our DFT code (14 atoms): 120 s on 8 vCPUs (Intel Xeon).", "HSE06 single point of a reference in our DFT code, 2 runs (2 atoms): 13 to 151 s each on 8 vCPUs (AMD EPYC, Intel Xeon).", "r²SCAN single point, with a search for lower states, in our DFT code, 6 runs (84 atoms): 35 to 157 s each on 8 vCPUs (AMD EPYC, Intel Xeon).", "r²SCAN single point of a reference in our DFT code, 2 runs (2 atoms): 3 to 21 s each on 8 vCPUs (AMD EPYC, Intel Xeon).", "G₀W₀ of the host in our DFT code (14 atoms): 20 s on 16 vCPUs (Intel Xeon).", "G₀W₀ of a doped supercell in our DFT code (84 atoms): 99 s on 16 vCPUs (Intel Xeon)."]}